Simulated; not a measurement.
{"formula": "La3MgIn2", "space_group": "P4/mmm", "property": "magnetic ground state among collinear orders", "method": {"name": "r²SCAN", "program": "dft", "known_error": "On metals with no moment on V to Ni or in an f shell in our tests, it told rightly whether a magnet has a net moment or is an antiferromagnet in 4 of 7, gave moments to 7 of 18 that have no magnetic order, and made weak magnets' moments several times too large. Its competing phases and elements may have used any of our builds. Put on one zero, their energies agreed within 0.13 meV per atom in nine of ten, but about one magnetic run in fifty ended in another state."}, "notes": ["The moments are spins alone, and a site's is that within a sphere whose radius is about 0.4 of its atom's shortest bond.", "A label such as La1 counts that element's sites, in the structure's order."], "caution": "Some of these results are doubtful; see the notes after them.", "values": {"magnetic_order": "ferromagnetic", "kind_of_order_is_decided_in_this_method": false, "net_moment_μB_per_formula_unit": 0.36, "magnetisation_T": 0.022, "site_moments_μB": {"La1": -0.05, "La2": 0.09, "Mg": 0.04}, "spin_polarisation_at_fermi_level_percent": -7, "list_of_orders": [{"order": "parallel spins", "energy_meV_per_magnetic_atom": 0}, {"order": "no moments", "energy_meV_per_magnetic_atom": 2.4}]}, "structure": {"cell": {"a": 3.936, "c": 12.13}, "sites": [["La", "1a", 0, 0, 0], ["La", "2g", 0, 0, 0.3312], ["Mg", "1d", 0.5, 0.5, 0.5], ["In", "2h", 0.5, 0.5, 0.1712]], "relaxed_in": "r²SCAN", "starting_structure": "a calculated one from the Alexandria database"}, "ground_state": {"method": "r²SCAN", "program": "dft", "energy_above_hull_meV_per_atom": 51}, "notes_on_the_results": {"notes": ["By their coarse meshes of k-points, the list's energies can be several meV off.", "The polarisation is averaged over about 0.1 eV, and is negative since it favours the minority spin.", "Another structure of this formula, one from Alexandria in space group P-3m1, lies 23 meV per atom below the crystal.", "The magnetic order is undecided, since the lowest states are too close to rank with confidence. One of them has no moments, and the values are for another. DFT often gives a metal weak moments that the real one lacks, so this one's may not be real.", "No state is clearly lower than this one, of those found from eight collinear starts. The list's distances and energies, per La, are from rougher runs with fewer k-points, on the structure relaxed from parallel spins. With the full k-points, and relaxed only where that promised a gain, the best other state lies 2.6 meV per La higher. One rougher run, whose opposed spins are slight within the atomic spheres, ended 1.3 meV per La above parallel spins, and isn't counted among the other states."]}}